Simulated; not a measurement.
{"formula": "SrV6O11", "space_group": "Cc", "property": "lattice thermal conductivity", "of": {"temperature_K": 600}, "method": {"name": "the phonons' Boltzmann equation with three-phonon, four-phonon and isotope scattering but none by spins, and wave-like tunnelling between branches, on forces from r²SCAN+U", "program": "The DFT code, phono3py 4.13 and FourPhonon 1.3, with our own scripts for the force constants", "known_error": "Our test against measurement left out runs that failed such a check."}, "notes": ["The forces are those of the ferrimagnetic state that was calculated, at 0 K. Heat that the spins carry is left out, and so is their scattering of phonons. That scattering would lower the lattice's part, above all where the spins are disordered. In our test at 300 K, MnF₂, MnO and MnTe, and NiO and Fe₂O₃ with a U, came out at 0.7 to 1.4 times their measured conductivities, but Cr₂O₃ at 3.4 times.", "Wavevectors q are in the reciprocal axes of the conventional cell.", "The remaining notes are on the crystal's structure and ground state.", "In our tests on oxides, the gap in r²SCAN with a U missed measured ones by 0.5 eV on average, and was about as often too wide as too narrow.", "r²SCAN+U can choose the wrong magnetic order, or give one to a crystal that really has none.", "With a U, an order of the d orbitals can distort a crystal far more than it really does."], "caution": "Some of these results are doubtful; see the notes after them.", "values": {"conductivity_W_per_m_K": null}, "structure": {"cell": {"a": 5.865, "b": 9.997, "c": 13.029, "beta": 90.26}, "sites": [["Sr", "4a", 0, 0.1691, 0], ["V", "4a", 0.0009, 0.4993, 0.6049], ["V", "4a", 0.0056, 0.0025, 0.7487], ["V", "4a", 0.0057, 0.1631, 0.4974], ["V", "4a", 0.0069, 0.499, 0.893], ["V", "4a", 0.2531, 0.2481, 0.7483], ["V", "4a", 0.2553, 0.2507, 0.2496], ["O", "4a", 0.0029, 0.1624, 0.3396], ["O", "4a", 0.0041, 0.1622, 0.6572], ["O", "4a", 0.006, 0.3272, 0.1674], ["O", "4a", 0.01, 0.3251, 0.8309], ["O", "4a", 0.0104, 0.3491, 0.4991], ["O", "4a", 0.2325, 0.4223, 0.9997], ["O", "4a", 0.2444, 0.0841, 0.8317], ["O", "4a", 0.2449, 0.085, 0.1672], ["O", "4a", 0.2698, 0.0825, 0.4989], ["O", "4a", 0.2746, 0.4138, 0.3309], ["O", "4a", 0.2761, 0.4141, 0.6697]], "relaxed_in": "r²SCAN+U (U = 1 eV on V)", "starting_structure": "a measured one from the Crystallography Open Database"}, "ground_state": {"method": "r²SCAN+U", "program": "dft", "energy_above_hull_meV_per_atom": 6, "magnetic_order": "ferrimagnetic"}, "notes_on_the_results": {"notes": ["The conductivity isn't settled, since the fitted force constants miss the cubic forces by 48.5%, where the limit is 25%. That is a failure of the fit, which in a magnet or a metal can come of the electrons changing their state as the atoms move.", "The solution itself came to 2.23 W/(m K), as a mean over directions. That and the figures below may be far off, and count as no values. The force constants were fitted to the forces in 128 randomly displaced supercells, with Born charges found by perturbation theory with PBEsol+U, on the crystal as relaxed in that, with a U of 2.4 eV on V.", "By direction, the solution came to 2.42 W/(m K) along a, 2.23 along b and 2.03 along c.", "The heat capacity is 3.63 MJ/(m³ K). In displacements as large as classical thermal motion's, the cubic forces are 28% of the harmonic ones. The strongest bonds set that figure, which says little of a loosely held atom. Over all the modes, most of which carry little heat, the phonons' widths are on average 5.3% of their frequencies. Four-phonon collisions make 12% of the scattering of those that carry the heat.", "Half of the heat is carried by phonons below 66 cm⁻¹, and nine tenths below 219, in a spectrum that reaches 719. Half is carried by free paths of over 10 nm, in modes that hold 0.39% of the heat capacity. Half is carried by phonons that are faster than 3.6 km/s, and half by those that live longer than 2.8 ps. These medians follow whichever modes still carry the heat, so more scattering can raise them.", "By frequency, in steps of 50 cm⁻¹ from zero, the shares of the heat are 25, 46, 11, 6, 4 and 3%, with 5% above 300. By branch, counted from the lowest at each wavevector, the first 6 carry 20, 28, 13, 6, 4 and 0%, and the other 102 together 28%.", "These are the 8 modes with the largest shares of the heat on this mesh of 126 wavevectors, each with its number of equivalent wavevectors, its frequency, speed and lifetime, and their joint share: branch 3 at q = (1/7, 0, 0), ×2, 62 cm⁻¹, 7.0 km/s, 6.1 ps, 6.5%; branch 1 at q = (0, 0, 1/3), ×2, 36 cm⁻¹, 4.0 km/s, 11 ps, 4.4%; branch 2 at q = (0, 0, 1/3), ×2, 36 cm⁻¹, 4.1 km/s, 9.7 ps, 4.2%; branch 2 at q = (1/7, 0, 0), ×2, 34 cm⁻¹, 4.2 km/s, 9.7 ps, 3.7%; branch 2 at q = (0, 1/3, 0), ×2, 44 cm⁻¹, 3.9 km/s, 6.6 ps, 3.4%; branch 3 at q = (0, 0, 1/3), ×2, 65 cm⁻¹, 5.3 km/s, 4.2 ps, 3.0%; branch 2 at q = (1/7, 1/3, 0), ×4, 56 cm⁻¹, 3.8 km/s, 4.2 ps, 3.0%; branch 2 at q = (0, 1/3, 1/3), ×4, 59 cm⁻¹, 3.9 km/s, 3.5 ps, 2.8%. The modes nearest Γ also stand for the longer waves that the mesh misses, so their shares, and those of the lowest frequencies, depend on the mesh.", "It would be 8% higher without four-phonon scattering, the same with one isotope of each element, and the same by relaxation times, which treat every collision as resisting the flow. Tunnelling between modes gives 46% of it, or 1.0 W/(m K), which is left out of the shares of the heat above. Our own correction for the longest sound waves, which phono3py's mesh samples poorly, gives 11% of the conductivity. In grains of 100 nm, whose walls scatter every phonon, it is 2.05 W/(m K), or 92% as much. Of the heat in those grains, tunnelling aside, half is carried below 75 cm⁻¹ and nine tenths below 234, and the lowest three branches carry 56%. With the bulk crystal's tunnelling, the conductivity within such a grain is 2.21 W/(m K) along a, 2.12 along b and 1.82 along c. Tunnelling isn't calculated again for the mean values without four-phonon scattering, with one isotope of each element and in grains, but is held at 1.0 W/(m K).", "By the fitted force constants, the lowest optical mode at Γ is 86 cm⁻¹, moving the atoms mostly along a, with 88% of its kinetic energy on Sr; and the lowest mode of the waves that double the cell, at q = (0, 0, 1/2), is 51 cm⁻¹, with 52% of its kinetic energy on V, 27% on O and 21% on Sr.", "At 600 K its phonons are strongly damped. Heat then also shifts their frequencies, which is left out, and can change the value by a third or more.", "A separate calculation of its harmonic spectrum, by frozen waves, found no imaginary mode at its own wavevectors.", "The remaining notes are on the crystal's structure and ground state.", "The crystal's structure is within 0.1 Å of space group Ama2.", "The crystal's relaxation began in space group P6_3mc with 36 atoms in the primitive cell, and didn't keep that symmetry."]}, "run_times": {"this_property": ["Drawing of randomly displaced supercells: 8 s on 4 vCPUs (Intel Xeon).", "r²SCAN+U single point, 126 runs (spin-polarised): from 5.2 min (108 atoms, 20 k-points) to 1.9 h (144 atoms, 18 k-points) on 16 vCPUs, summing to 38 h.", "r²SCAN+U single point, 17 runs (spin-polarised): from 9.7 min (108 atoms, 48 k-points) to 76 min (180 atoms, 36 k-points) on 32 vCPUs, summing to 6.9 h.", "r²SCAN+U single point, with its SCF unconverged, 6 runs (spin-polarised): from 69 min to 2.4 h (both of those: 180 atoms, 12 k-points) on 32 vCPUs (AMD EPYC), summing to 10 h.", "r²SCAN+U single point, out of memory, 3 runs (spin-polarised): from 15 s (144 atoms, 20 k-points) to 19 s (180 atoms, 12 k-points) on 32 vCPUs (AMD EPYC), summing to 50 s.", "PBEsol+U single point, 3 runs (36 atoms, spin-polarised): from 23 s (32 k-points) to 77 s (128 k-points) on 16 vCPUs (AMD EPYC), summing to 2.2 min.", "PBEsol+U search for the lowest filling of the orbitals (36 atoms, 9 k-points, spin-polarised, light settings): 4.8 min on 4 vCPUs (AMD EPYC).", "PBEsol+U relaxation, 2 runs (36 atoms, spin-polarised): 88 s (120 k-points, 2 steps) and 2.3 min (50 k-points, 11 steps) on 16 vCPUs (AMD EPYC).", "PBEsol+U single point with band energies, 2 runs (36 atoms, 120 k-points, spin-polarised): 82 s (bands at 38 k-points) and 2.4 min (bands at 106 k-points) on 16 vCPUs (AMD EPYC).", "PBEsol+U DFPT permittivity and Born charges with their ground state (36 atoms, 120 k-points, 240-point k-mesh for the field's response in a reduced basis, spin-polarised): 43 min on 32 vCPUs (Intel Xeon).", "phono3py and FourPhonon, phonon Boltzmann transport with three-phonon scattering and randomly sampled four-phonon processes, after a fit of force constants to given forces (36 atoms, 126 three-phonon q-points): 37 min on 32 vCPUs (Intel Xeon).", "Together these used 1206 vCPU-hours."]}}